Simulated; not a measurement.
{"formula": "MgGeO3", "space_group": "R-3", "property": "Raman spectrum", "method": {"name": "harmonic modes at Γ, from force constants, Born charges and Raman tensors by perturbation theory in r²SCAN, with Placzek's formula for a powder's areas at 532 nm and 300 K, off resonance", "program": "The DFT code, with our own scripts for the modes, their symmetries and their areas", "known_error": "In our tests on 40 insulators, half of 110 measured Raman lines were met within 1.4%, and nine in ten within 7%; the line of largest area was the one that is measured strongest in 8 of 10 crystals (whose spectra we took from memory), and no efficiency was set against a measured one."}, "notes": ["Strongest means of largest area. Widths aren't calculated, and a narrow line may stand taller.", "Only a few kinds of bond are examined in naming a mode's motion, so it may also stretch others.", "The remaining notes are on the crystal's structure and ground state.", "The measured crystal that matches it was made under high pressure, and may be only metastable at normal pressure.", "A real form can lie above another if it is made at high pressure or temperature. DFT can also misrank two forms, as r²SCAN puts rutile above anatase, and hcp Co above bcc.", "The gap in r²SCAN is typically 20 to 30% too narrow, by our tests."], "caution": "The crystal's structure or ground state is in some doubt; see the notes after the results.", "structure": {"cell": {"a": 4.943, "c": 13.749}, "sites": [["Mg", "6c", 0, 0, 0.1415], ["Ge", "6c", 0, 0, 0.3463], ["O", "18f", 0.0175, 0.3759, 0.9227]], "relaxed_in": "r²SCAN", "starting_structure": "a measured one from the Crystallography Open Database"}, "values": {"lines_allowed_by_symmetry": 10, "strongest_line_cm-1": 714, "strongest_line_percent_of_area": 77, "strongest_line_efficiency_1e-9_per_cm_per_sr": 100, "total_efficiency_1e-9_per_cm_per_sr": 130, "lines": [{"frequency_cm-1": 204, "symmetry": "Ag", "area_percent_of_strongest": 13, "kinetic_energy_and_motion": "Ge 87%"}, {"frequency_cm-1": 309, "symmetry": "Ag", "area_percent_of_strongest": "<1", "kinetic_energy_and_motion": "Mg 85%"}, {"frequency_cm-1": 316, "symmetry": "Eg", "area_percent_of_strongest": 2, "kinetic_energy_and_motion": "O 66%, Mg 23%"}, {"frequency_cm-1": 330, "symmetry": "Eg", "area_percent_of_strongest": 1, "kinetic_energy_and_motion": "Ge 63%, O 29%"}, {"frequency_cm-1": 380, "symmetry": "Eg", "area_percent_of_strongest": "<1", "kinetic_energy_and_motion": "Mg 52%, O 33%"}, {"frequency_cm-1": 450, "symmetry": "Ag", "area_percent_of_strongest": 3, "kinetic_energy_and_motion": "O 97%"}, {"frequency_cm-1": 475, "symmetry": "Eg", "area_percent_of_strongest": 4, "kinetic_energy_and_motion": "O 74%; stretches Ge–O"}, {"frequency_cm-1": 607, "symmetry": "Ag", "area_percent_of_strongest": 3, "kinetic_energy_and_motion": "O 98%; stretches Ge–O"}, {"frequency_cm-1": 711, "symmetry": "Eg", "area_percent_of_strongest": 4, "kinetic_energy_and_motion": "O 97%; stretches Ge–O"}, {"frequency_cm-1": 714, "symmetry": "Ag", "area_percent_of_strongest": 100, "kinetic_energy_and_motion": "O 99%; stretches Ge–O"}], "optical_modes_by_where_symmetry_allows_them": {"Raman": "5Ag + 5Eg", "infrared": "4Au + 4Eu"}, "mean_electronic_permittivity": 3.38}, "measured": ["The measured highest zone-centre phonon that isn't an LO mode is 722 cm⁻¹, by Raman and infrared spectroscopy, on a polycrystal (Ross and Navrotsky, American Mineralogist, 1988).", "A measured frequency includes anharmonicity, which a harmonic one leaves out, and a mode that the measurement doesn't see can lie higher."], "ground_state": {"method": "r²SCAN", "program": "dft", "energy_above_hull_meV_per_atom": 9, "magnetic_order": "none"}, "notes_on_the_results": {"notes": ["In the vibration at 714 cm⁻¹, with the largest move of an atom taken as 0.1 Å, the first-order changes of length include +0.04 to +0.08 Å for Ge–O (1.86 to 1.95 Å long, and changing most at 1.86) and −0.08 to −0.06 Å for Mg–O (2.02 to 2.18 Å long, and changing most at 2.02).", "A separate calculation of its harmonic spectrum, by frozen waves, found no imaginary mode at its own wavevectors.", "The remaining notes are on the crystal's structure and ground state.", "The crystal lies 9 meV per atom above another structure of this formula, a measured one (COD 9000963) in space group C2/c."]}, "run_times": {"this_property": ["r²SCAN DFPT Γ-point phonons, permittivity and Born charges with their ground state (10 atoms, 100 k-points, further k-points of its own for the field's response): 8 s on 16 vCPUs (AMD EPYC).", "r²SCAN DFPT Raman tensors and χ⁽²⁾ with their ground state (10 atoms, 4×4×4 k-mesh, further k-points of its own for the field's response): 44 s on 16 vCPUs (AMD EPYC).", "Together these used 14 vCPU-minutes."]}}